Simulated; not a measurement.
{"formula": "C8H13N2O5P", "space_group": "Pc", "property": "Bader charges", "method": {"name": "r²SCAN+rVV10, with Bader's analysis of the density", "program": "our DFT code", "known_error": "In our tests on over 100 crystals, our DFT code's and VASP's mean charges of an element differed by 0.01 e in the median, and by about 0.3 e at most, in perchlorates, where our DFT code's match a calculation with all the electrons."}, "notes": ["Sites are numbered by element in the order of the structure's list, and are given only where an element's atoms differ by 0.05 e or more.", "A Bader charge is not an oxidation state: in a salt it's usually smaller, and in an alloy it also counts how the atoms share the space.", "Our own script averages the atoms' charges, and gives any maximum of the density on a bond between two like atoms of a non-metal or metalloid to those atoms.", "The remaining notes are on the crystal's structure and ground state.", "The gap in r²SCAN+rVV10 is typically 20 to 30% too narrow, by our tests."], "structure": {"cell": {"a": 4.38, "b": 13.688, "c": 9.273, "beta": 113.52}, "sites": [["C", "2a", 0, 0.0186, 0], ["C", "2a", 0.023, 0.3987, 0.3413], ["C", "2a", 0.0252, 0.198, 0.9799], ["C", "2a", 0.2006, 0.1058, 0.9795], ["C", "2a", 0.3347, 0.3664, 0.8025], ["C", "2a", 0.6365, 0.3146, 0.9089], ["C", "2a", 0.8306, 0.4095, 0.1678], ["C", "2a", 0.8615, 0.3351, 0.0604], ["H", "2a", 0.2305, 0.0993, 0.8682], ["H", "2a", 0.1721, 0.3168, 0.7125], ["H", "2a", 0.2027, 0.3985, 0.8686], ["H", "2a", 0.2881, 0.4115, 0.3728], ["H", "2a", 0.3218, 0.1954, 0.2919], ["H", "2a", 0.4471, 0.1085, 0.0757], ["H", "2a", 0.4048, 0.4263, 0.7435], ["H", "2a", 0.6242, 0.1895, 0.7613], ["H", "2a", 0.753, 0.017, 0.9037], ["H", "2a", 0.783, 0.1451, 0.5688], ["H", "2a", 0.9302, 0.4516, 0.4018], ["H", "2a", 0.9712, 0.0259, 0.1112], ["H", "2a", 0.997, 0.3248, 0.3792], ["P", "2a", 0.1851, 0.0982, 0.4976], ["O", "2a", 0.1861, 0.1146, 0.3369], ["O", "2a", 0.3753, 0.255, 0.2324], ["O", "2a", 0.5323, 0.1049, 0.6297], ["O", "2a", 0.634, 0.4766, 0.1109], ["O", "2a", 0.9541, 0.1746, 0.5326], ["N", "2a", 0.0984, 0.2609, 0.0984], ["N", "2a", 0.7429, 0.2303, 0.8649]], "relaxed_in": "r²SCAN+rVV10", "starting_structure": "a measured one from the Crystallography Open Database"}, "values": {"mean_charges_e": {"C": 0.28, "H": 0.2, "P": 3.67, "O": -1.29, "N": -1.06}, "charges_of_unlike_sites_e": {"C1": -0.7, "C2": -0.05, "C3": 1.06, "C4": 0.06, "C5": -0.01, "C6": 0.47, "C7": 1.06, "C8": 0.36, "H1": 0.06, "H2": 0.06, "H3": 0.07, "H4": 0.09, "H5": 0.66, "H6": 0.08, "H7": 0.11, "H8": 0.57, "H9": 0.07, "H10": 0.66, "H11": 0.05, "H12": 0.1, "H13": 0.08, "O1": -1.53, "O2": -0.72, "O3": -1.53, "O4": -1.19, "O5": -1.48, "N1": -0.76, "N2": -1.37}, "mean_basin_volumes_Å3": {"C": 8.7, "H": 5.1, "P": 3.5, "O": 17.3, "N": 11.5}}, "ground_state": {"method": "r²SCAN+rVV10", "program": "our DFT code", "energy_above_hull_meV_per_atom": 235, "magnetic_order": "none"}, "notes_on_the_results": {"notes": ["The basins leave out 2% of the cell, where the density is under 0.001 electrons per bohr³.", "The remaining notes are on the crystal's structure and ground state.", "Its volume ends 5% smaller than in the measured structure from which it began. The calculation leaves out thermal and zero-point expansion."]}, "run_times": {"this_property": ["Our DFT code, r²SCAN+rVV10 single point with Bader charges (58 atoms, 84 k-points): 42 s on 16 vCPUs (AMD EPYC)."]}}